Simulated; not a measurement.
{"material": "amorphous SiO₂/largely crystalline HfO₂ with an oxide layer of 50% Lu and 50% Tl", "family": "dipole layers between amorphous silica and largely crystalline hafnia", "design": {"dopant": "Tl", "codopant": "Lu", "share": 50}, "added_cations_1e14_per_cm2": {"Lu": 3.63, "Tl": 3.63}, "method": "Learned potentials made this structure. NEP89 quenched the two films, and PET-MAD relaxed them, and then, with every mass set to 25 u, melted the middle of the stack at 5000 K, held it at 3200 K for 4.5 ps, cooled it to 1400 K in 9 ps and then to 100 K, and relaxed it. r²SCAN at 500 eV (PAW, Γ point, dipole correction) then relaxed it for up to 12 steps, towards 0.12 eV/Å. Atoms tagged 0 stayed where the potentials put them, and those tagged 2 moved as one body. The undoped stacks' and crystalline oxides' values were calculated beforehand in the DFT code, with the same PAW files. A threshold shift is the vacuum step of a blank, which is the same stack with a layer of HfO₂, less this stack's.", "check_against_measurements": "This method missed its check: for six elements, differences between mean shifts were 0.32 V off, where 0.25 was allowed and predicting no change gives 0.44. That supports a large change's direction, and not its size. The other quantities are unchecked. No measured shift was compared for Lu. No measured shift was compared for Tl.", "limits": "There is no silicon channel, gate metal or fixed charge, and the layer was put at the interface by hand. The potentials have no explicit long-range electrostatics. PET-MAD's energies favour large dipoles more than r²SCAN's do, so it probably exaggerates differences between layers. The slab's free faces can set its gap. The melt's height is fixed by an assumed volume for each oxide, which the added thickness mostly repeats.", "note": "This is one small glass. Its step scatters from glass to glass by 0.6 to 1.2 V, depending on the layer, so only the mean of many is a prediction. A state's shares are as the DFT code divides it among the atoms, and another division would give other shares.", "zero_of_the_shifts": "The blank only adds HfO₂ to HfO₂, which should shift nothing, yet its vacuum step lies 0.26 ± 0.05 V from that of the stack with no layer, for an unknown cause. So the zero of these shifts is unsure by about that much, and those from the blank were mostly more negative than the measured ones.", "threshold_shift_of_all_cells_V": {"mean": -0.734, "standard_error": 0.084, "cells": 125, "mean_from_the_stack_with_no_layer": -0.454}, "r2SCAN": {"vacuum_step_hafnia_less_silica_eV": -0.537, "slab_gap_eV": 4.05, "highest_filled_state_shares": {"O": 0.73, "Si": 0.0, "Hf": 0.04, "Tl": 0.22, "Lu": 0.01}, "lowest_empty_state_shares": {"O": 0.46, "Si": 0.0, "Hf": 0.53, "Tl": 0.01, "Lu": 0.0}, "threshold_shift_V": -0.956, "largest_force_left_eV_per_angstrom": 0.119, "dopants": {"Lu": {"effective_coordination_number": 5.29, "oxygen_bond_angstrom": 2.218, "share_of_its_oxygens_on_Si": 0.24, "share_of_its_oxygens_on_Hf": 0.76}, "Tl": {"effective_coordination_number": 5.89, "oxygen_bond_angstrom": 2.841, "share_of_its_oxygens_on_Si": 0.42, "share_of_its_oxygens_on_Hf": 0.62}}, "Si_O_Si_bridges": 45, "oxygens_on_one_Si": 6, "O_O_bonds": 0}, "HSE06_on_that_structure": {"vacuum_step_hafnia_less_silica_eV": -0.624, "slab_gap_eV": 4.804}, "structure_from_the_learned_potentials": {"cell_angstrom": [10.5, 10.5, 29.0], "elements": "O Si Si O O Si Si O O Si O O Si O O O O O Si O O O O O O O O O Si O O Si O O O Si Si O O O Si O O O Si O O Si O O Si Si Si O Si O O O O Si O O Si Si Si O Si Si O O O O Hf Hf O Hf Hf O O O Hf Hf O O O O O O O O O O Hf O O O Hf Hf Hf O O O O O O Hf O Hf O O O O O O O O O Hf Hf Hf O O O Hf O O O Hf O O Hf Hf Hf O O Hf O O Hf O O Hf O Hf O O Tl O Tl Tl O O O Lu Lu O O Tl Lu Lu", "tags": "1000101111101001001100001010101011101111000010000101110001101010001001101211121122121222121222211212211122211212112222212111111212112122221111221111111111111111", "positions_angstrom": [[10.266, 0.308, 9.701], [2.773, 7.508, 6.068], [5.548, 6.995, 6.872], [3.584, 1.217, 7.813], [2.209, 1.189, 10.323], [3.217, 6.475, 8.578], [10.131, 4.456, 10.455], [0.881, 5.828, 14.007], [5.856, 10.037, 11.75], [4.558, 9.125, 12.264], [8.274, 2.481, 9.233], [2.497, 7.604, 7.667], [0.686, 1.625, 9.796], [8.548, 8.969, 5.91], [0.393, 4.509, 6.646], [0.926, 8.547, 9.95], [6.854, 7.806, 7.384], [10.115, 5.268, 9.009], [2.854, 1.98, 9.028], [4.911, 7.5, 12.202], [9.142, 8.653, 8.48], [6.147, 5.694, 6.11], [2.276, 0.732, 5.68], [8.913, 0.657, 7.447], [1.336, 2.333, 8.446], [10.33, 0.14, 5.302], [2.092, 1.627, 16.008], [8.212, 4.478, 7.354], [8.836, 9.944, 14.016], [4.796, 1.503, 5.53], [8.581, 4.285, 11.034], [2.027, 4.667, 6.6], [2.87, 6.872, 10.089], [0.079, 2.884, 10.593], [3.755, 3.159, 9.627], [0.05, 9.358, 8.9], [5.127, 4.001, 9.55], [3.34, 9.246, 11.143], [4.081, 9.757, 13.662], [10.068, 6.426, 16.71], [6.69, 4.342, 6.811], [7.545, 0.778, 5.186], [4.416, 7.71, 5.915], [2.776, 3.269, 6.19], [7.353, 0.123, 11.413], [5.593, 3.934, 7.953], [2.401, 5.958, 5.632], [9.656, 5.201, 7.462], [9.346, 6.672, 6.851], [7.658, 1.718, 11.778], [8.824, 0.057, 5.915], [1.569, 5.955, 12.578], [2.196, 8.146, 10.849], [3.113, 5.429, 12.443], [1.202, 10.078, 6.008], [2.55, 5.073, 8.088], [4.798, 6.534, 8.232], [0.584, 5.279, 11.446], [4.922, 5.339, 10.465], [6.364, 1.635, 5.943], [6.161, 3.195, 10.479], [6.475, 1.238, 7.526], [7.724, 2.937, 10.703], [3.366, 1.736, 6.297], [7.773, 1.135, 8.509], [0.888, 9.844, 7.598], [4.635, 5.883, 12.009], [8.456, 7.984, 7.176], [6.737, 3.186, 5.698], [5.684, 5.132, 12.986], [7.45, 0.104, 9.764], [1.851, 8.677, 5.414], [4.774, 3.643, 19.624], [4.536, 2.177, 23.388], [9.5, 9.699, 20.101], [8.073, 3.873, 19.594], [0.746, 2.033, 19.857], [2.785, 1.028, 23.812], [7.402, 10.324, 14.742], [8.609, 1.142, 17.179], [2.783, 10.094, 22.284], [6.288, 10.093, 22.283], [2.905, 4.793, 20.125], [4.535, 3.43, 21.806], [9.415, 8.468, 14.422], [6.288, 8.72, 23.753], [9.786, 8.719, 23.764], [8.046, 8.682, 21.801], [1.197, 9.376, 16.576], [2.783, 6.281, 23.813], [6.193, 10.12, 20.213], [4.536, 0.705, 21.997], [9.783, 4.839, 22.289], [8.035, 5.958, 21.993], [6.286, 1.028, 23.811], [9.935, 0.523, 14.477], [9.263, 7.703, 20.022], [4.535, 7.427, 23.385], [1.481, 5.504, 18.838], [1.027, 8.681, 21.801], [8.038, 3.432, 21.804], [6.524, 2.434, 19.412], [6.223, 0.194, 17.748], [8.064, 7.594, 18.542], [1.034, 0.709, 21.996], [2.782, 4.841, 22.291], [4.534, 5.955, 21.998], [3.504, 2.912, 16.674], [6.349, 4.881, 20.193], [6.287, 3.469, 23.759], [3.764, 2.043, 18.754], [8.037, 0.708, 21.993], [2.139, 4.915, 16.993], [0.94, 0.513, 18.618], [1.034, 3.43, 21.809], [2.781, 8.721, 23.753], [6.285, 6.28, 23.812], [8.037, 2.175, 23.386], [6.285, 4.842, 22.288], [3.74, 6.17, 16.612], [4.536, 8.68, 21.801], [4.131, 4.342, 15.344], [2.948, 9.973, 20.097], [6.877, 1.158, 16.09], [5.843, 6.28, 16.341], [0.942, 3.508, 18.712], [6.816, 2.971, 15.233], [8.037, 7.427, 23.384], [2.868, 7.048, 18.298], [9.781, 3.467, 23.762], [8.083, 6.319, 16.894], [6.145, 4.774, 14.903], [1.032, 7.428, 23.385], [4.689, 1.424, 15.962], [9.782, 6.276, 23.813], [9.786, 10.089, 22.286], [9.785, 1.024, 23.814], [1.033, 5.956, 21.997], [4.659, 0.238, 19.04], [9.311, 2.188, 19.827], [4.548, 4.404, 17.875], [1.866, 9.082, 18.589], [2.785, 3.47, 23.764], [1.034, 2.174, 23.391], [0.576, 7.502, 19.195], [8.033, 4.604, 17.765], [10.273, 4.078, 15.522], [3.674, 9.614, 17.681], [5.265, 7.406, 19.634], [4.546, 2.057, 13.019], [7.975, 5.659, 14.965], [8.427, 9.849, 12.364], [1.62, 7.571, 12.252], [3.258, 10.071, 15.644], [7.91, 0.55, 19.211], [9.636, 5.282, 20.129], [2.933, 7.582, 15.506], [8.382, 6.841, 12.751], [0.676, 7.555, 15.332], [0.149, 0.805, 16.448]]}, "structure_after_r2SCAN": {"cell_angstrom": [10.5, 10.5, 29.0], "elements": "O Si Si O O Si Si O O Si O O Si O O O O O Si O O O O O O O O O Si O O Si O O O Si Si O O O Si O O O Si O O Si O O Si Si Si O Si O O O O Si O O Si Si Si O Si Si O O O O Hf Hf O Hf Hf O O O Hf Hf O O O O O O O O O O Hf O O O Hf Hf Hf O O O O O O Hf O Hf O O O O O O O O O Hf Hf Hf O O O Hf O O O Hf O O Hf Hf Hf O O Hf O O Hf O O Hf O Hf O O Tl O Tl Tl O O O Lu Lu O O Tl Lu Lu", "tags": "1000101111101001001100001010101011101111000010000101110001101010001001101211121122121222121222211212211122211212112222212111111212112122221111221111111111111111", "positions_angstrom": [[10.253, 0.292, 9.703], [2.773, 7.508, 6.068], [5.548, 6.995, 6.872], [3.584, 1.217, 7.813], [2.202, 1.151, 10.318], [3.217, 6.475, 8.578], [10.132, 4.424, 10.436], [0.878, 5.661, 13.902], [5.857, 9.967, 11.631], [4.572, 9.063, 12.137], [8.278, 2.472, 9.23], [2.497, 7.604, 7.667], [0.685, 1.596, 9.799], [8.548, 8.969, 5.91], [0.393, 4.509, 6.646], [0.908, 8.519, 9.936], [6.854, 7.806, 7.384], [10.115, 5.268, 9.009], [2.844, 1.951, 9.033], [4.921, 7.447, 12.08], [9.142, 8.653, 8.48], [6.147, 5.694, 6.11], [2.276, 0.732, 5.68], [8.913, 0.657, 7.447], [1.328, 2.296, 8.441], [10.33, 0.14, 5.302], [1.977, 1.462, 15.709], [8.212, 4.478, 7.354], [8.805, 9.729, 13.806], [4.796, 1.503, 5.53], [8.595, 4.234, 11.047], [2.027, 4.667, 6.6], [2.845, 6.84, 10.081], [0.086, 2.858, 10.585], [3.754, 3.119, 9.621], [0.05, 9.358, 8.9], [5.13, 3.947, 9.538], [3.333, 9.213, 11.049], [4.088, 9.672, 13.525], [10.022, 6.16, 16.555], [6.69, 4.342, 6.811], [7.545, 0.778, 5.186], [4.416, 7.71, 5.915], [2.776, 3.269, 6.19], [7.354, 0.044, 11.327], [5.593, 3.934, 7.953], [2.401, 5.958, 5.632], [9.656, 5.201, 7.462], [9.346, 6.672, 6.851], [7.682, 1.625, 11.731], [8.824, 0.057, 5.915], [1.588, 5.9, 12.508], [2.174, 8.116, 10.832], [3.127, 5.386, 12.36], [1.202, 10.078, 6.008], [2.55, 5.073, 8.088], [4.798, 6.534, 8.232], [0.617, 5.264, 11.359], [4.896, 5.316, 10.365], [6.364, 1.635, 5.943], [6.169, 3.163, 10.472], [6.475, 1.238, 7.526], [7.726, 2.89, 10.713], [3.366, 1.736, 6.297], [7.773, 1.135, 8.509], [0.888, 9.844, 7.598], [4.631, 5.839, 11.907], [8.456, 7.984, 7.176], [6.737, 3.186, 5.698], [5.713, 5.067, 12.813], [7.434, 0.064, 9.688], [1.851, 8.677, 5.414], [4.624, 3.487, 19.292], [4.4, 1.994, 23.033], [9.378, 9.505, 19.751], [7.923, 3.67, 19.252], [0.612, 1.924, 19.541], [2.649, 0.846, 23.458], [7.342, 10.106, 14.458], [8.48, 0.97, 16.869], [2.647, 9.912, 21.93], [6.152, 9.91, 21.928], [2.738, 4.595, 19.758], [4.4, 3.247, 21.452], [9.315, 8.241, 14.244], [6.152, 8.537, 23.398], [9.65, 8.536, 23.41], [7.911, 8.499, 21.447], [1.066, 9.214, 16.339], [2.647, 6.098, 23.459], [6.066, 9.922, 19.873], [4.4, 0.522, 21.643], [9.647, 4.656, 21.934], [7.899, 5.775, 21.639], [6.151, 0.845, 23.456], [9.921, 0.29, 14.235], [9.13, 7.509, 19.71], [4.399, 7.245, 23.03], [1.317, 5.341, 18.44], [0.891, 8.499, 21.447], [7.902, 3.249, 21.45], [6.379, 2.238, 19.086], [6.09, -0.019, 17.417], [7.952, 7.434, 18.22], [0.899, 0.526, 21.641], [2.646, 4.658, 21.937], [4.398, 5.772, 21.644], [3.375, 2.766, 16.384], [6.216, 4.702, 19.842], [6.151, 3.287, 23.405], [3.633, 1.889, 18.418], [7.902, 0.526, 21.638], [2.066, 4.722, 16.625], [0.826, 0.369, 18.347], [0.898, 3.247, 21.454], [2.645, 8.538, 23.398], [6.149, 6.097, 23.457], [7.902, 1.992, 23.032], [6.149, 4.659, 21.934], [3.66, 6.008, 16.285], [4.4, 8.497, 21.447], [4.091, 4.154, 15.032], [2.827, 9.827, 19.791], [6.766, 0.939, 15.782], [5.772, 6.112, 16.07], [0.772, 3.337, 18.304], [6.739, 2.737, 14.902], [7.901, 7.245, 23.03], [2.73, 6.859, 17.953], [9.645, 3.284, 23.408], [8.003, 6.13, 16.619], [6.115, 4.572, 14.694], [0.896, 7.246, 23.031], [4.572, 1.272, 15.664], [9.646, 6.093, 23.459], [9.65, 9.907, 21.932], [9.649, 0.842, 23.459], [0.897, 5.773, 21.643], [4.543, 0.082, 18.728], [9.18, 2.006, 19.49], [4.445, 4.252, 17.544], [1.724, 8.924, 18.336], [2.649, 3.287, 23.409], [0.898, 1.992, 23.036], [0.449, 7.334, 18.89], [7.871, 4.386, 17.415], [10.192, 3.876, 15.215], [3.544, 9.436, 17.419], [5.129, 7.234, 19.295], [4.377, 1.943, 13.013], [7.947, 5.474, 14.702], [8.453, 9.685, 12.15], [1.618, 7.53, 12.238], [3.122, 9.915, 15.411], [7.783, 0.354, 18.889], [9.484, 5.091, 19.777], [2.854, 7.461, 15.224], [8.18, 6.725, 12.508], [0.576, 7.376, 15.182], [0.053, 0.669, 16.22]]}, "run_times": ["melt and quench of 2 cells with the learned potential PET-MAD, 64 runs (160 atoms): 1,968 to 5,215 s each on 4 vCPUs (AMD EPYC, Intel Xeon).", "r²SCAN relaxation, 125 runs (160 atoms): 128 to 1,288 s each on 16 vCPUs (AMD EPYC, Intel Xeon).", "HSE06 single point, 4 runs (160 atoms): 514 to 918 s each on 16 vCPUs (AMD EPYC, Intel Xeon)."]}